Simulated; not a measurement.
{"formula": "Li2TiF6", "space_group": "P4_2/mnm", "property": "electric field gradients and quadrupole couplings", "method": {"name": "r²SCAN", "program": "dft", "known_error": "In our tests on 74 crystals, 83 quadrupole couplings of various elements lay typically 10% from the measured ones, and within 25% four times in five, though small ones can be far off."}, "notes": ["The gradients are for atoms at rest. Vzz is the tensor's principal value of largest size. A coupling is the size of eQVzz/h, for the isotope's tabulated quadrupole moment Q (Stone, IAEA, INDC(NDS)-0833, 2021). A site's number counts its element's sites in the structure's order.", "The remaining notes are on the crystal's structure and ground state.", "The gap of a halide in r²SCAN is typically 25 to 35% too narrow, by our tests."], "caution": "Some of these results are doubtful; see the notes after them.", "values": {"sites": {"Li": {"Vzz_1e21_V_per_m2": 0.043, "asymmetry": 0.85, "isotope": "7Li", "quadrupole_coupling_size_MHz": 0.041, "highest_NQR_line_MHz": 0.023}, "Ti": {"Vzz_1e21_V_per_m2": -1.54, "asymmetry": 0.64, "Vzz_axis": "along c", "isotope": "49Ti", "quadrupole_coupling_size_MHz": 9.22, "highest_NQR_line_MHz": 1.89}, "F1": {"Vzz_1e21_V_per_m2": 5.76, "asymmetry": 0.37}, "F2": {"Vzz_1e21_V_per_m2": 4.79, "asymmetry": 0.65}}}, "structure": {"cell": {"a": 4.623, "c": 8.876}, "sites": [["Li", "4e", 0, 0, 0.3384], ["Ti", "2a", 0, 0, 0], ["F", "4f", 0.2874, 0.2874, 0], ["F", "8j", 0.3056, 0.3056, 0.3452]], "relaxed_in": "r²SCAN", "starting_structure": "a measured one from the Crystallography Open Database"}, "ground_state": {"method": "r²SCAN", "program": "dft", "energy_above_hull_meV_per_atom": 0, "magnetic_order": "none"}, "notes_on_the_results": {"notes": ["Where the asymmetry is near 1, Vzz's sign and axis say little."]}, "run_times": {"this_property": ["r²SCAN single point with electric field gradients (18 atoms, 192 k-points): 8 s on 4 vCPUs (AMD EPYC)."]}}